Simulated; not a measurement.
{"formula": "BiCu2F8", "space_group": "I222", "property": "plasma frequency and Fermi velocity", "method": {"name": "r²SCAN+U (U = 3 eV on Cu)", "program": "The DFT code and BoltzTraP2 26.3.1", "known_error": "In our tests on 28 metals, its plasma frequencies missed the measured ones by 13% in the median and were mostly too high, most of all in the magnets Fe and FeSn, at 1.7 and 2.6 times the measured."}, "notes": ["BoltzTraP2 interpolated the bands from 1036 irreducible k-points. The sums over the Fermi surface are at 300 K, without spin–orbit coupling. The plasma frequency is Drude's, unscreened. All electrons are taken to have one mean free path λ, which isn't calculated. Correlations that make electrons heavier are left out.", "These figures depend on the U, and this method can leave a real Mott insulator metallic.", "These are the figures of the magnetic order that is given, and can change much with that order.", "The remaining notes are on the crystal's structure and ground state.", "r²SCAN+U can choose the wrong magnetic order, or give one to a crystal that really has none."], "caution": "Some of these results are doubtful; see the notes after them.", "values": {"plasma_frequency_eV": 0.68, "rms_fermi_velocity_1e5_m_per_s": 1.41, "resistivity_times_mean_free_path_1e-16_ohm_m2": 190, "lowest_plasma_frequency_eV": 0.62, "highest_plasma_frequency_eV": 0.77, "resistivity_times_mean_free_path_along_best_axis_1e-16_ohm_m2": 132, "resistivity_times_mean_free_path_along_worst_axis_1e-16_ohm_m2": 265, "spin_polarisation_of_current_percent": 56}, "structure": {"cell": {"a": 5.115, "b": 5.454, "c": 10.326}, "sites": [["Bi", "2a", 0, 0, 0], ["Cu", "4j", 0, 0.5, 0.2235], ["F", "8k", 0.1875, 0.317, 0.9014], ["F", "8k", 0.2198, 0.3525, 0.6506]], "relaxed_in": "r²SCAN+U (U = 3 eV on Cu)", "starting_structure": "a calculated one from the Alexandria database"}, "ground_state": {"method": "r²SCAN+U", "program": "dft", "energy_above_hull_meV_per_atom": 61, "magnetic_order": "ferromagnetic", "kind_of_order_is_decided_in_this_method": false}, "notes_on_the_results": {"notes": ["The plasma frequency is 0.77 eV along c, 0.64 along a and 0.62 along b, with a root mean square of 0.68.", "The resistivity times λ is 132 × 10⁻¹⁶ Ω m² along c, 225 along a and 265 along b, with a harmonic mean of 190.", "The mean plasma frequency is 0.60 eV for the majority spin and 0.32 eV for the minority spin, which add in squares. In these sums the two spins have 0.02 and 0.09 states per eV and atom, with root-mean-square velocities of 2.77 and 0.74 × 10⁵ m/s. With one relaxation time, the current's spin polarisation is 56%, in favour of the majority spin.", "In this method it has few carriers, whose number rests on a slight overlap of the bands, so these figures are only rough.", "The remaining notes are on the crystal's structure and ground state.", "The crystal's relaxation began in space group I422 with 11 atoms in the primitive cell, and didn't keep that symmetry.", "The magnetic order is undecided, since the lowest states are too close to rank with confidence.", "The crystal comes out as a metal with its U, which suits insulators: a U favours moments, and an order of charges or orbitals that would open a gap can be missed."]}, "run_times": {"this_property": ["r²SCAN+U single point with band energies, 6 runs (11 atoms, 600 k-points, spin-polarised): from 40 s (bands at 160 k-points) to 72 s (bands at 518 k-points) on 16 vCPUs (AMD EPYC), summing to 5.8 min.", "BoltzTraP2, band interpolation and Boltzmann transport, 3 runs (11 atoms, 2 bands): from 2 s (160 irreducible k-points) to 5 s (1,036 irreducible k-points) on 4 vCPUs (AMD EPYC), summing to 9 s.", "Together these used 94 vCPU-minutes."]}}